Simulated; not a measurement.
{"formula": "Zr2Al3C4", "space_group": "P6_3/mmc", "property": "phonon spectrum", "method": {"name": "harmonic phonons by finite displacements in r²SCAN", "program": "Our DFT code for the forces and phonopy 4.13 for the interpolation, with our own scripts for the force constants and sums", "known_error": "In our tests of r²SCAN, 11 of 136 crystals with a measured structure had an imaginary mode, and in 7 crystals whose lowest mode was at 20i to 73i cm⁻¹, VASP's lay within 9 cm⁻¹ of it."}, "notes": ["The force constants are from frozen waves at 8 distinct wavevectors, on a superlattice that is at least 13 Å across. The softest waves were calculated again with more k-points.", "The electrons are smeared by 0.15 eV, which weakens any anomaly that comes from the Fermi surface.", "The zone's boundary is listed only where a wave doubles the cell.", "In a metal an imaginary mode can depend on the functional: in our test on a compound without moments, one of about 70i cm⁻¹ in r²SCAN was a real 75 in PBEsol.", "The k-points can move a metal's low modes far: in our tests a denser mesh raised one by half in one metal, and made a large imaginary one real in another.", "The dispersion's lines are in the reciprocal axes of the conventional cell, and run from Γ up to the wave that doubles the primitive cell. A point with * is interpolated, which is least sure for the lowest branches, and can make a real mode imaginary. A mode with * that lies below the lowest calculated one may be the interpolation's own error.", "A negative frequency is an imaginary one.", "Wavevectors q are in the reciprocal axes of the conventional cell."], "caution": "Some of these results are doubtful; see the notes after them.", "values": {"has_imaginary_modes": true, "most_imaginary_frequency_cm-1": -63, "most_imaginary_at": "q = (1/4, 1/4, 0)", "highest_frequency_cm-1": 841, "optical_frequencies_at_gamma_cm-1": [74, 74, 107, 108, 108, 122, 153, 153, 154, 165, 165, 181, 181, 239, 249, 249, 252, 252, 256, 285, 285, 286, 286, 299, 330, 400, 418, 507, 525, 536, 536, 536, 536, 560, 574, 587, 587, 588, 588, 593, 593, 594, 594, 631, 633, 770, 776, 790, 790, 790, 790], "frequencies_at_zone_boundary_cm-1": {"M": [-55, -45, 169, 173, 180, 189, 196, 201, 206, 210, 229, 230, 233, 233, 261, 261, 311, 312, 338, 339, 355, 355, 374, 376, 403, 404, 457, 459, 459, 461, 485, 485, 525, 525, 538, 538, 551, 553, 583, 590, 593, 594, 595, 596, 647, 661, 677, 685, 725, 725, 787, 787, 793, 793], "L": [-50, -50, 171, 171, 184, 184, 199, 199, 209, 209, 230, 230, 234, 234, 262, 262, 312, 312, 339, 339, 355, 355, 375, 375, 404, 404, 459, 459, 460, 460, 485, 485, 525, 525, 538, 538, 552, 552, 588, 588, 593, 593, 596, 596, 654, 654, 682, 682, 725, 725, 787, 787, 793, 793], "A": [45, 45, 45, 45, 63, 63, 132, 132, 132, 132, 146, 146, 176, 176, 176, 176, 246, 246, 250, 250, 250, 250, 286, 286, 286, 286, 315, 315, 409, 409, 516, 516, 536, 536, 536, 536, 568, 568, 587, 587, 587, 587, 593, 593, 593, 593, 632, 632, 773, 773, 790, 790, 790, 790]}, "dispersion_cm-1": {"(ζ, 0, 0)": {"ζ = 0": [0, 0, 0, 74, 74, 107, 108, 108, 122, 153, 153, 154, 165, 165, 181, 181, 239, 249, 249, 252, 252, 256, 285, 285, 286, 286, 299, 330, 400, 418, 507, 525, 536, 536, 536, 536, 560, 574, 587, 587, 588, 588, 593, 593, 594, 594, 631, 633, 770, 776, 790, 790, 790, 790], "ζ = 1/4": [40, 62, 131, 136, 139, 146, 160, 172, 172, 174, 198, 209, 209, 211, 231, 233, 283, 288, 304, 309, 309, 316, 325, 326, 363, 365, 370, 374, 418, 419, 495, 498, 516, 518, 530, 530, 535, 543, 552, 559, 590, 591, 595, 595, 632, 638, 652, 656, 751, 751, 788, 788, 840, 840], "ζ = 11/24*": [-55, -42, 168, 172, 178, 188, 195, 200, 207, 210, 228, 230, 232, 232, 259, 259, 311, 311, 336, 338, 354, 354, 372, 375, 402, 403, 456, 456, 458, 459, 484, 485, 525, 525, 537, 537, 548, 550, 581, 588, 593, 594, 595, 596, 648, 660, 676, 683, 726, 726, 787, 787, 797, 797], "ζ = 1/2": [-55, -45, 169, 173, 180, 189, 196, 201, 206, 210, 229, 230, 233, 233, 261, 261, 311, 312, 338, 339, 355, 355, 374, 376, 403, 404, 457, 459, 459, 461, 485, 485, 525, 525, 538, 538, 551, 553, 583, 590, 593, 594, 595, 596, 647, 661, 677, 685, 725, 725, 787, 787, 793, 793]}, "(ζ, ζ, 0)": {"ζ = 0": [0, 0, 0, 74, 74, 107, 108, 108, 122, 153, 153, 154, 165, 165, 181, 181, 239, 249, 249, 252, 252, 256, 285, 285, 286, 286, 299, 330, 400, 418, 507, 525, 536, 536, 536, 536, 560, 574, 587, 587, 588, 588, 593, 593, 594, 594, 631, 633, 770, 776, 790, 790, 790, 790], "ζ = 1/3*": [-70, -70, 183, 183, 185, 185, 200, 201, 222, 222, 223, 223, 226, 228, 310, 310, 349, 351, 355, 355, 369, 369, 389, 390, 428, 428, 441, 441, 462, 462, 476, 476, 519, 522, 522, 525, 553, 553, 553, 553, 604, 607, 634, 636, 652, 652, 656, 656, 717, 718, 745, 745, 830, 830], "ζ = 1/2": [-55, -45, 169, 173, 180, 189, 196, 201, 206, 210, 229, 230, 233, 233, 261, 261, 311, 312, 338, 339, 355, 355, 374, 376, 403, 404, 457, 459, 459, 461, 485, 485, 525, 525, 538, 538, 551, 553, 583, 590, 593, 594, 595, 596, 647, 661, 677, 685, 725, 725, 787, 787, 793, 793]}, "(0, 0, ζ)": {"ζ = 0": [0, 0, 0, 74, 74, 107, 108, 108, 122, 153, 153, 154, 165, 165, 181, 181, 239, 249, 249, 252, 252, 256, 285, 285, 286, 286, 299, 330, 400, 418, 507, 525, 536, 536, 536, 536, 560, 574, 587, 587, 588, 588, 593, 593, 594, 594, 631, 633, 770, 776, 790, 790, 790, 790], "ζ = 1/4*": [23, 23, 33, 64, 64, 90, 117, 117, 135, 145, 145, 152, 170, 170, 179, 179, 241, 249, 249, 252, 252, 252, 285, 285, 286, 286, 304, 325, 403, 415, 510, 522, 536, 536, 536, 536, 562, 572, 587, 587, 588, 588, 593, 593, 594, 594, 631, 632, 771, 775, 790, 790, 790, 790], "ζ = 1/2": [45, 45, 45, 45, 63, 63, 132, 132, 132, 132, 146, 146, 176, 176, 176, 176, 246, 246, 250, 250, 250, 250, 286, 286, 286, 286, 315, 315, 409, 409, 516, 516, 536, 536, 536, 536, 568, 568, 587, 587, 587, 587, 593, 593, 593, 593, 632, 632, 773, 773, 790, 790, 790, 790]}}, "density_of_states": {"bin_width_cm-1": 50, "percent_of_modes": [1, 1, 3, 10, 11, 4, 9, 7, 5, 5, 11, 9, 6, 4, 3, 5, 4], "percent_imaginary": 2.4}, "mean_frequency_cm-1": null, "zero_point_energy_meV_per_atom": null, "vibrational_entropy_J_per_K_mol_atoms": null, "isochoric_heat_capacity_J_per_K_mol_atoms": null}, "structure": {"cell": {"a": 3.349, "c": 22.228}, "sites": [["Zr", "4f", "1/3", "2/3", 0.5587], ["Al", "2c", "1/3", "2/3", 0.25], ["Al", "4e", 0, 0, 0.1597], ["C", "2a", 0, 0, 0], ["C", "2b", 0, 0, 0.25], ["C", "4f", "1/3", "2/3", 0.1289]], "relaxed_in": "r²SCAN", "starting_structure": "a calculated one from the Materials Project"}, "ground_state": {"method": "r²SCAN", "program": "our DFT code", "energy_above_hull_meV_per_atom": 0, "magnetic_order": "none"}, "notes_on_the_results": {"notes": ["There are imaginary modes at 4 of the 8 wavevectors that were calculated. The lowest calculated mode is 63i cm⁻¹ at q = (1/4, 1/4, 0). It has 88% of its kinetic energy on Al, and moves the atoms mostly along c. Al moves furthest. So the crystal, as calculated, would distort at 0 K, unless zero-point motion prevents it. Heat can make such a structure stable, which harmonic phonons can't show.", "The sums over the modes don't count as values, since they need every mode to be real. With every imaginary mode, which is 2.4% of all, taken as a real one of the same size, the sums over the zone give a mean frequency of 425 cm⁻¹, a zero-point energy of 79.0 meV per atom, and at 298 K an entropy of 15.6 and a heat capacity of 17.5 J/(K·mol of atoms). The lowest gap in the spectrum runs from 463 to 476 cm⁻¹."]}, "run_times": {"this_property": ["Our DFT code, r²SCAN single point, 96 runs: from 9 s (18 atoms, 1,024 k-points) to 13 min (72 atoms, 576 k-points) on 16 vCPUs, summing to 4.5 h.", "phonopy, phonon spectrum and thermal properties from given force constants (18 atoms): 2 s on 4 vCPUs (AMD EPYC).", "phonopy, phonon density of states from given force constants (18 atoms): 2 s on 4 vCPUs (AMD EPYC).", "phonopy, phonon dispersion from given force constants (18 atoms): 2 s on 4 vCPUs (AMD EPYC).", "Together these used 72 vCPU-hours."]}}